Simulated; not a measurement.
{"formula": "Cu3Mo2O9", "space_group": "Pnma", "property": "lattice thermal conductivity", "of": {"temperature_K": 600}, "method": {"name": "the phonons' Boltzmann equation with three-phonon, four-phonon and isotope scattering but none by spins, and wave-like tunnelling between branches, on forces from r²SCAN", "program": "The DFT code, phono3py 4.13 and FourPhonon 1.3, with our own scripts for the force constants", "known_error": "In our tests near 300 K, some in PBEsol, crystals that were too anharmonic for this method or had imaginary modes came out at 0.3 to 4 times the measured value."}, "notes": ["An element's sites are numbered in the order in which the structure lists them.", "Wavevectors q are in the reciprocal axes of the conventional cell.", "The remaining notes are on the crystal's structure and ground state.", "A real form can lie above another if it is made at high pressure or temperature. DFT can also misrank two forms, as r²SCAN puts rutile above anatase, and hcp Co above bcc.", "r²SCAN can choose the wrong magnetic order, or give one to a crystal that really has none."], "caution": "Some of these results are doubtful; see the notes after them.", "structure": {"cell": {"a": 7.777, "b": 6.835, "c": 14.597}, "sites": [["Cu", "4a", 0, 0, 0], ["Cu", "4c", 0.1561, 0.25, 0.1344], ["Cu", "4c", 0.3023, 0.25, 0.9327], ["Mo", "4c", 0.138, 0.25, 0.3813], ["Mo", "4c", 0.2493, 0.25, 0.6582], ["O", "4c", 0.0435, 0.25, 0.6069], ["O", "4c", 0.0932, 0.25, 0.0066], ["O", "4c", 0.1761, 0.25, 0.2624], ["O", "4c", 0.2232, 0.25, 0.7748], ["O", "4c", 0.4185, 0.25, 0.0976], ["O", "8d", 0.1279, 0.5373, 0.1231], ["O", "8d", 0.2312, 0.0358, 0.4309]], "relaxed_in": "r²SCAN", "starting_structure": "a measured one from the Crystallography Open Database"}, "values": {"conductivity_W_per_m_K": null}, "ground_state": {"method": "r²SCAN", "program": "dft", "energy_above_hull_meV_per_atom": 10, "magnetic_order": "antiferromagnetic"}, "notes_on_the_results": {"notes": ["The conductivity isn't settled, since at 600 K the calculated widths of its phonons are on average 23.6% of their frequencies, counting none as over 100%, and we trust this perturbation theory only up to 8%. Without four-phonon scattering, whose calculated rates are unsure once they are so high, the mean width would be 10.8%. The fitted force constants give no imaginary phonon.", "The solution itself came to 0.88 W/(m K), as a mean over directions. That and the figures below may be far off, and count as no values. In our tests, crystals that were too anharmonic mostly came out at 0.4 to 0.9 times their measured conductivities, but CuI at 4 times. The force constants were fitted to the forces in 36 randomly displaced supercells, with Born charges found by perturbation theory with PBEsol+U, on the crystal as relaxed in that, with a U of 7 eV on Cu and 4.38 eV on Mo.", "By direction, the solution came to 0.78 W/(m K) along a, 1.01 along b and 0.86 along c.", "The forces are those of the antiferromagnetic state that was calculated, at 0 K. Its spins then have less symmetry than the crystal, so the fit averages the force constants over their domains, and misses the harmonic forces by 0.2%. Heat that the spins carry is left out, and so is their scattering of phonons. That scattering would lower the lattice's part, above all where the spins are disordered. In our test at 300 K, MnF₂, MnO and MnTe, and NiO and Fe₂O₃ with a U, came out at 0.7 to 1.4 times their measured conductivities, but Cr₂O₃ at 3.4 times.", "The heat capacity is 2.74 MJ/(m³ K). In displacements as large as classical thermal motion's, the cubic forces are 22% of the harmonic ones. The strongest bonds set that figure, which says little of a loosely held atom. Over all the modes, most of which carry little heat, the phonons' widths are on average 23.6% of their frequencies, and would be 10.8% without four-phonon scattering. Four-phonon collisions make 40% of the scattering of those that carry the heat.", "Half of the heat is carried by phonons below 199 cm⁻¹, and nine tenths below 664, in a spectrum that reaches 992 and whose widest gap runs from 536 to 630. Half is carried by free paths of over 0.39 nm, in modes that hold 5.0% of the heat capacity. Half is carried by phonons that are faster than 1.8 km/s, and half by those that live longer than 0.21 ps. These medians follow whichever modes still carry the heat, so more scattering can raise them.", "By frequency, in steps of 100 cm⁻¹ from zero, the shares of the heat are 37, 14, 24, 6, 3, 4, 8 and 2%, with 4% above 800. By branch, counted from the lowest at each wavevector, the first 6 carry 1, 14, 6, 1, 2 and 1%, and the other 162 together 74%.", "These are the 8 modes with the largest shares of the heat on this mesh of 75 wavevectors, each with its number of equivalent wavevectors, its frequency, speed and lifetime, and their joint share: branch 2 at q = (1/5, 0, 0), ×2, 23 cm⁻¹, 2.5 km/s, 9.9 ps, 10.6%; branch 3 at q = (0, 1/5, 0), ×2, 25 cm⁻¹, 2.7 km/s, 2.6 ps, 3.8%; branch 2 at q = (0, 0, 1/3), ×2, 19 cm⁻¹, 2.5 km/s, 2.3 ps, 2.2%; branch 3 at q = (2/5, 0, 0), ×2, 42 cm⁻¹, 2.1 km/s, 1.6 ps, 0.9%; branch 69 at q = (1/5, 2/5, 1/3), ×8, 230 cm⁻¹, 3.6 km/s, 0.15 ps, 0.8%; branch 5 at q = (0, 0, 1/3), ×2, 31 cm⁻¹, 3.1 km/s, 0.47 ps, 0.7%; branch 70 at q = (1/5, 2/5, 1/3), ×8, 230 cm⁻¹, 3.1 km/s, 0.16 ps, 0.6%; branch 1 at q = (1/5, 0, 1/3), ×4, 24 cm⁻¹, 1.8 km/s, 0.55 ps, 0.5%. The modes nearest Γ also stand for the longer waves that the mesh misses, so their shares, and those of the lowest frequencies, depend on the mesh. The four-phonon rates are sampled at random, so the lifetime and share of a mode that is scattered mostly that way can be far off.", "It would be 28% higher without four-phonon scattering, 1% higher with one isotope of each element, and the same by relaxation times, which treat every collision as resisting the flow. Tunnelling between modes gives 83% of it, or 0.73 W/(m K), which is left out of the shares of the heat above. In grains of 100 nm, whose walls scatter every phonon, it is 0.88 W/(m K), or 100% as much. That includes 0.73 W/(m K) of tunnelling, which was calculated again with the walls' scattering added to the modes' widths. Of the heat in those grains, tunnelling aside, half is carried below 205 cm⁻¹ and nine tenths below 664, and the lowest three branches carry 19%. With tunnelling, the conductivity within such a grain is 0.77 W/(m K) along a, 1.00 along b and 0.86 along c. Tunnelling isn't calculated again for the mean values without four-phonon scattering and with one isotope of each element, but is held at 0.73 W/(m K).", "By the fitted force constants, the lowest optical mode at Γ is 13 cm⁻¹, with 75% of its kinetic energy on O (35% on O5 and 32% on O3) and 18% on Mo (14% on Mo1); and the lowest mode of the waves that double the cell, at q = (0, 0, 1/2), is 22 cm⁻¹, moving the atoms mostly along a, with 38% of its kinetic energy on Cu (15% on Cu3 and 13% on Cu1), 34% on Mo (18% on Mo2 and 16% on Mo1) and 28% on O. Under 40 cm⁻¹ the fit can be off by tens of cm⁻¹, and can hide a weak instability. A mode can be low because its atoms are heavy, so these shares needn't show which atom is held most loosely.", "At 600 K its phonons are strongly damped. Heat then also shifts their frequencies, which is left out, and can change the value by a third or more. The widths and the four-phonon share may be too high, and the conductivity too low, since the crystal has stiff bonds, with phonons up to 992 cm⁻¹, and where such bonds swing, as in a molecular ion, this method can overstate four-phonon scattering.", "In its harmonic spectrum, by frozen waves, a mode at Γ or on the zone's boundary is too soft, beside the calculation's noise, to be sure of its frequency or that it's real.", "The remaining notes are on the crystal's structure and ground state.", "Another structure of this formula, one from the Materials Project in space group P-1, lies 7 meV per atom below the crystal.", "In its magnetic order, a distortion shifts atoms by up to 0.01 Å, which is averaged out in the structure that is given.", "Without a U, the gap in r²SCAN of a compound with moments on an open d shell can be several times too narrow."]}, "run_times": {"this_property": ["Drawing of randomly displaced supercells: 6 s on 4 vCPUs (AMD EPYC).", "r²SCAN single point, 40 runs (spin-polarised): from 50 s (168 atoms, 2 k-points) to 10 min (280 atoms, 2×2×2 k-mesh) on 16 vCPUs (AMD EPYC), summing to 1.7 h.", "PBEsol+U single point, 3 runs (56 atoms, spin-polarised): from 31 s (18 k-points) to 76 s (48 k-points) on 16 vCPUs (AMD EPYC), summing to 2.4 min.", "PBEsol+U search for the lowest filling of the orbitals (56 atoms, 4 k-points, spin-polarised, light settings): 2.9 min on 4 vCPUs (AMD EPYC).", "PBEsol+U relaxation (56 atoms, 18 k-points, spin-polarised, 7 steps): 1.9 min on 16 vCPUs (AMD EPYC).", "PBEsol+U single point with band energies, 2 runs (56 atoms, 48 k-points, spin-polarised): 70 s (bands at 10 k-points) and 2.7 min (bands at 28 k-points) on 16 vCPUs (AMD EPYC).", "PBEsol+U DFPT permittivity and Born charges with their ground state (56 atoms, 24 k-points, further k-points of its own for the field's response, spin-polarised): 3.8 min on 16 vCPUs (AMD EPYC).", "phono3py and FourPhonon, phonon Boltzmann transport with three-phonon scattering and randomly sampled four-phonon processes, after a fit of force constants to given forces (56 atoms, 75 three-phonon q-points): 27 min on 16 vCPUs (AMD EPYC).", "Together these used 37 vCPU-hours."]}}